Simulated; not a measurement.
{"series": "Wet etching by H₂O₂, as an oxidant, with 3 further water molecules: SiH₂(OH) bound to a dopant", "what_changes": "the group that leaves", "about": "These values are gathered from the members' own records, and the series may have further members that aren't given here. A pair of members is compared in the methods that have both. The methods disagree on it if two put it in opposite orders, each by more than any stated margin, and it's otherwise too close to tell if one is within that margin. Signs are counted likewise. A percentage is null where the mean size is within the margin. Agreement between methods doesn't show that they're right.", "quantities": [{"quantity": "the free-energy barrier at 25 °C, in kJ/mol, as the largest rise from the separate reactants, their complex or an intermediate", "methods_and_checks": ["Each cluster is a free molecule, whose name gives the bond that breaks after a dash, or as atoms 1 and 2 of its SMILES, and one step's rate isn't a film's etch rate. The functionals' values are def2-TZVPD single points by PySCF 2.15.1, in SMD water unless another continuum is named, on B3LYP-D4's structures, which a learned potential proposed, and with B3LYP-D4's vibrations. Any CCSD(T) is Psi4 1.11's DLPNO, with MP2's correction to the basis limit and ωB97M-V's solvation. The separate reactants are the cluster alone, and the etchant with its waters, each at 1 mol/L but for water, which is pure. Every method's barrier is along the path whose top is the lowest found by ωB97M-V, though it may start from a minimum beside that path, and every method's highest free energy is on that same path, which needn't be the lowest by the other methods. These calculations missed their check against measurements. ωB97M-V's barriers are 13 kJ/mol (17%) off on average for molecules in water, and order 49 of 53 clearly different pairs rightly, but its differences are about as far off as the measured ones are large. Against films' etch rates it's 27 kJ/mol (30%) off for Si, Ge and their compounds, and 44 (54%) too low for metals' oxides. It orders only 24 of 35 clear pairs of films rightly, and wrongly makes nitride faster than silica in dilute HF, and Ge slower than Si in H₂O₂.", "In our oxidations by peroxides, ωB97M-V is on average 14 kJ/mol (about 12% of the barrier) above CCSD(T) at 100 highest saddles whose O–O is over 1.7 Å, by up to 49, but on average level with it at 292 shorter ones. So a barrier with a long O–O is probably too high, and its choice between two mechanisms with unlike O–O lengths is unreliable.", "The products' complex is the lowest oxidised form that was found, which may lie further steps beyond the last saddle."], "members": [{"member": "SiH₂(OH)–SiH₃", "note": "Oxidation in several steps.", "ωB97M-V": 90.0, "PBE0-D3(BJ)": 74.0, "r²SCAN-D4": 58.1, "LC-ωPBE-D3(BJ)": 109.3, "CCSD(T)": 91.3, "ωB97M-V in C-PCM": 86.1}, {"member": "SiH₂(OH)–BH₃⁻", "note": "Oxidation in one step. Its record lists a doubt.", "ωB97M-V": 143.8, "PBE0-D3(BJ)": 119.5, "r²SCAN-D4": 76.3, "LC-ωPBE-D3(BJ)": 171.1, "CCSD(T)": 124.1, "ωB97M-V in C-PCM": 136.1}, {"member": "SiH₂(OH)–PH₂", "note": "Oxidation in several steps.", "ωB97M-V": 106.1, "PBE0-D3(BJ)": 87.7, "r²SCAN-D4": 59.8, "LC-ωPBE-D3(BJ)": 125.2, "CCSD(T)": 96.5, "ωB97M-V in C-PCM": 102.6}, {"member": "SiH₂(OH)–AsH₂", "note": "Oxidation in several steps.", "ωB97M-V": 104.1, "PBE0-D3(BJ)": 84.1, "r²SCAN-D4": 55.5, "LC-ωPBE-D3(BJ)": 113.9, "CCSD(T)": 104.3, "ωB97M-V in C-PCM": 102.6}, {"member": "SiH₂(OH)–SbH₂", "note": "Oxidation in several steps.", "ωB97M-V": 85.5, "PBE0-D3(BJ)": 79.5, "LC-ωPBE-D3(BJ)": 107.4, "CCSD(T)": 88.0, "ωB97M-V in C-PCM": 88.8}]}, {"quantity": "the path's highest free energy above the separate reactants at 25 °C, in kJ/mol", "methods_and_checks": ["Each cluster is a free molecule, whose name gives the bond that breaks after a dash, or as atoms 1 and 2 of its SMILES, and one step's rate isn't a film's etch rate. The functionals' values are def2-TZVPD single points by PySCF 2.15.1, in SMD water unless another continuum is named, on B3LYP-D4's structures, which a learned potential proposed, and with B3LYP-D4's vibrations. Any CCSD(T) is Psi4 1.11's DLPNO, with MP2's correction to the basis limit and ωB97M-V's solvation. The separate reactants are the cluster alone, and the etchant with its waters, each at 1 mol/L but for water, which is pure. Every method's barrier is along the path whose top is the lowest found by ωB97M-V, though it may start from a minimum beside that path, and every method's highest free energy is on that same path, which needn't be the lowest by the other methods. These calculations missed their check against measurements. ωB97M-V's barriers are 13 kJ/mol (17%) off on average for molecules in water, and order 49 of 53 clearly different pairs rightly, but its differences are about as far off as the measured ones are large. Against films' etch rates it's 27 kJ/mol (30%) off for Si, Ge and their compounds, and 44 (54%) too low for metals' oxides. It orders only 24 of 35 clear pairs of films rightly, and wrongly makes nitride faster than silica in dilute HF, and Ge slower than Si in H₂O₂.", "In our oxidations by peroxides, ωB97M-V is on average 14 kJ/mol (about 12% of the barrier) above CCSD(T) at 100 highest saddles whose O–O is over 1.7 Å, by up to 49, but on average level with it at 292 shorter ones. So a barrier with a long O–O is probably too high, and its choice between two mechanisms with unlike O–O lengths is unreliable.", "The products' complex is the lowest oxidised form that was found, which may lie further steps beyond the last saddle."], "members": [{"member": "SiH₂(OH)–SiH₃", "ωB97M-V": 90.0, "PBE0-D3(BJ)": 74.0, "r²SCAN-D4": 58.1, "LC-ωPBE-D3(BJ)": 109.3, "CCSD(T)": 91.3, "ωB97M-V in C-PCM": 86.1}, {"member": "SiH₂(OH)–BH₃⁻", "ωB97M-V": 143.8, "PBE0-D3(BJ)": 119.5, "r²SCAN-D4": 76.3, "LC-ωPBE-D3(BJ)": 171.1, "CCSD(T)": 124.1, "ωB97M-V in C-PCM": 136.1}, {"member": "SiH₂(OH)–PH₂", "ωB97M-V": 106.1, "PBE0-D3(BJ)": 87.7, "r²SCAN-D4": 59.8, "LC-ωPBE-D3(BJ)": 125.2, "CCSD(T)": 96.5, "ωB97M-V in C-PCM": 102.6}, {"member": "SiH₂(OH)–AsH₂", "ωB97M-V": 104.1, "PBE0-D3(BJ)": 84.1, "r²SCAN-D4": 55.5, "LC-ωPBE-D3(BJ)": 113.9, "CCSD(T)": 104.3, "ωB97M-V in C-PCM": 102.6}, {"member": "SiH₂(OH)–SbH₂", "ωB97M-V": 85.5, "PBE0-D3(BJ)": 79.5, "LC-ωPBE-D3(BJ)": 107.4, "CCSD(T)": 88.0, "ωB97M-V in C-PCM": 88.8}]}, {"quantity": "the free energy of the whole reaction with the neutral reagent, between separate molecules with no explicit water at 25 °C, in kJ/mol", "methods_and_checks": ["Each cluster is a free molecule, whose name gives the bond that breaks after a dash, or as atoms 1 and 2 of its SMILES, and one step's rate isn't a film's etch rate. The functionals' values are def2-TZVPD single points by PySCF 2.15.1, in SMD water unless another continuum is named, on B3LYP-D4's structures, which a learned potential proposed, and with B3LYP-D4's vibrations. Any CCSD(T) is Psi4 1.11's DLPNO, with MP2's correction to the basis limit and ωB97M-V's solvation. The separate reactants are the cluster alone, and the etchant with its waters, each at 1 mol/L but for water, which is pure.", "Against eight measured equilibria, ωB97M-V's net reactions are 28 kJ/mol (109%) too favourable for the four in which HF replaces a borate's OH, and 6 (47%) off on average for the rest."], "members": [{"member": "SiH₂(OH)–SiH₃", "ωB97M-V": -537.0, "PBE0-D3(BJ)": -510.4, "r²SCAN-D4": -525.4, "LC-ωPBE-D3(BJ)": -524.8, "CCSD(T)": -546.7, "ωB97M-V in C-PCM": -539.2}, {"member": "SiH₂(OH)–BH₃⁻", "ωB97M-V": -477.3, "PBE0-D3(BJ)": -457.5, "r²SCAN-D4": -468.5, "LC-ωPBE-D3(BJ)": -468.9, "CCSD(T)": -489.1, "ωB97M-V in C-PCM": -475.6}, {"member": "SiH₂(OH)–PH₂", "ωB97M-V": -398.9, "PBE0-D3(BJ)": -376.8, "r²SCAN-D4": -383.6, "LC-ωPBE-D3(BJ)": -389.7, "CCSD(T)": -404.4, "ωB97M-V in C-PCM": -402.4}, {"member": "SiH₂(OH)–AsH₂", "ωB97M-V": -388.3, "PBE0-D3(BJ)": -366.6, "r²SCAN-D4": -374.9, "LC-ωPBE-D3(BJ)": -379.4, "CCSD(T)": -392.7, "ωB97M-V in C-PCM": -381.3}, {"member": "SiH₂(OH)–SbH₂", "ωB97M-V": -424.4, "PBE0-D3(BJ)": -401.0, "r²SCAN-D4": -414.3, "LC-ωPBE-D3(BJ)": -417.1, "CCSD(T)": -432.7, "ωB97M-V in C-PCM": -415.2}], "agreement": {"margin": 4.0, "all methods": {"on_each_member's_sign": {"agree": 5, "disagree": 0}, "on_each_pair's_order": {"agree": 10, "disagree": 0}}, "PBE0-D3(BJ) against ωB97M-V": {"on_each_member's_sign": {"agree": 5, "disagree": 0}, "on_each_pair's_order": {"agree": 10, "disagree": 0}, "mean_difference": 22.7, "mean_absolute_difference_as_percent_of_the_mean_size": 5.1, "mean_absolute_difference_in_changes_between_members_as_percent_of_their_mean_size": 4.1}, "r²SCAN-D4 against ωB97M-V": {"on_each_member's_sign": {"agree": 5, "disagree": 0}, "on_each_pair's_order": {"agree": 10, "disagree": 0}, "mean_difference": 11.8, "mean_absolute_difference_as_percent_of_the_mean_size": 2.7, "mean_absolute_difference_in_changes_between_members_as_percent_of_their_mean_size": 4.3}, "LC-ωPBE-D3(BJ) against ωB97M-V": {"on_each_member's_sign": {"agree": 5, "disagree": 0}, "on_each_pair's_order": {"agree": 10, "disagree": 0}, "mean_difference": 9.2, "mean_absolute_difference_as_percent_of_the_mean_size": 2.1, "mean_absolute_difference_in_changes_between_members_as_percent_of_their_mean_size": 2.8}, "CCSD(T) against ωB97M-V": {"on_each_member's_sign": {"agree": 5, "disagree": 0}, "on_each_pair's_order": {"agree": 10, "disagree": 0}, "mean_difference": -7.94, "mean_absolute_difference_as_percent_of_the_mean_size": 1.8, "mean_absolute_difference_in_changes_between_members_as_percent_of_their_mean_size": 5.1}, "ωB97M-V in C-PCM against ωB97M-V": {"on_each_member's_sign": {"agree": 5, "disagree": 0}, "on_each_pair's_order": {"agree": 10, "disagree": 0}, "mean_difference": 2.44, "mean_absolute_difference_as_percent_of_the_mean_size": 1.1, "mean_absolute_difference_in_changes_between_members_as_percent_of_their_mean_size": 9.2}}}]}